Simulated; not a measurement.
{"property": "adsorption energy", "adsorbate": "ZnMe2", "adsorbate_name": "dimethylzinc", "adsorbate_formula": "C2H6Zn", "surface": "bare wurtzite ZnO(10-10)", "series": ["Adsorption of compounds of Zn on bare wurtzite ZnO(10-10), changing the ligands", "Adsorption of ZnMe2 on bare oxides, changing the oxide"], "definition": "The energy of the slab with one adsorbate, less those of the relaxed clean slab and the free adsorbate, so that a negative one means binding. It has no zero-point, thermal or spin–orbit term.", "method": "Plane-wave PAW DFT, with a dipole correction and Gaussian smearing of 0.01 eV, extrapolated to none. r²SCAN+rVV10 relaxed the slabs at a cutoff of 570 eV with the Γ point. rev-vdW-DF2, RPBE-D3, HSE06-D3 and ωB97M-V are self-consistent single points on those structures, at 510 eV (570 for ωB97M-V). D3 is the dftd3 library's, with zero damping for RPBE and Becke–Johnson damping for HSE06. The free adsorbate is in a box, at Γ, relaxed from a conformer that the learned potential OrbMol chose. The DFT code's cutoffs are the middle of a smooth edge, and its single points have its search for lower electronic states. The slab's runs have no spin, and that with the adsorbate was tested for a magnetic state.", "slab": "The slab was cut from the bulk crystal, with 4 bilayers, of which the lowest 2 are held. Its back is bare and relaxed. Its cell has 64 Zn and 64 O, and one adsorbate on one side, which is 0.75 per nm².", "search": "The learned potential PET-MAD with D3 proposed poses from 80 starts and 48 further moves, and a second search proposed other sites for a product. DFT took a few steps in 11 trials, and went on to relax 5. The search was for the whole molecule, and didn't look for its reactions, whose products may lie much lower. Starts were put in contact, so a barrier may lie between the gas and a structure here.", "known_errors": "Against 25 measured energies of small molecules on bare MgO, TiO₂ and ZnO, r²SCAN+rVV10 passed our check. It missed them by 0.12 eV on average (20% of their mean), always binding too strongly, and changes between like cases by 0.08 eV (23%). The other methods' errors in the energies were 9% in rev-vdW-DF2, 17% in RPBE-D3, 24% in HSE06-D3 and 19% in ωB97M-V. None of those adsorbates had Zn, so this case counts as unchecked. In 76 adsorptions of molecules on silicon and, less often, its oxide and nitride, mostly weak ones, the mean differences from our values corrected to CCSD(T) were 8% (0.05 eV) for r²SCAN+rVV10, 10% for rev-vdW-DF2, 12% for ωB97M-V, 15% for RPBE-D3 and 17% for HSE06-D3. In 70 random cases, two searches that were at least as thorough as this one differed by over 0.05 eV in five (by up to 1.2 eV, or about 50%), and in a sixth only one of them found a minimum with the molecule whole. So a lower structure is missed in a few per cent or more. In 25 cases, 1.3 to 2 times the area moved the energy by 0.02 eV on average (1%), and 0.19 at most. In 27 cases on nine crystalline faces, a slab half as thick again moved it by 0.01 eV on average (1%) and 0.08 at most, but on rutile TiO₂(110) the thickness moved it by up to 0.3 eV (12%).", "adsorption_energy_eV": {"r²SCAN+rVV10": -1.41, "rev-vdW-DF2": -1.0, "RPBE-D3": -1.12, "HSE06-D3": -1.41, "ωB97M-V": -1.37}, "agreement": "The 5 functionals agree on the sign. They span 0.41 eV, or 29% of r²SCAN+rVV10's value.", "lower_product_from_another_start": {"about": "So in r²SCAN+rVV10 the whole adsorbate is at best metastable. The barrier to this wasn't calculated and may be high, and other products may lie lower.", "binding": "It is split into CH3Zn (bonded to the surface's O) and CH3 (bonded to the surface's Zn). Within the adsorbate 1 Zn–C bond opened.", "energy_from_the_same_zero_eV": {"r²SCAN+rVV10": -1.46, "rev-vdW-DF2": -1.22, "RPBE-D3": -1.34, "HSE06-D3": -1.43, "ωB97M-V": -1.38}}, "log10_of_the_desorption_rate_per_s": {"about": "Only an estimate, which takes the binding energy for the barrier. Its prefactor of 1e16 per second is assumed, and could be off by two or three powers of ten. Each 0.1 eV of error in the energy is about another, and r²SCAN+rVV10 mostly binds too strongly, so the true rate is probably higher, and may lie outside the range. A reaction may come first.", "150 °C": {"r²SCAN+rVV10": -1, "range_over_the_functionals": [-1, 4]}, "300 °C": {"r²SCAN+rVV10": 4, "range_over_the_functionals": [4, 7]}}, "in_r²SCAN+rVV10": {"geometry": {"about": "A bond here is a distance within 0.4 Å of the sum of two covalent radii, or 0.3 Å with H.", "binding": "Its Zn is bonded to 1 O of the surface; 1 of its C is bonded to 1 Zn of the surface.", "bonds_to_the_surface": {"adsorbate Zn (which had bonds to 2 C) to surface O (which had bonds to 3 Zn)": {"ang": [2.0], "bond_index_ICOBI": [0.16]}, "adsorbate C (which had bonds to 3 H and 1 Zn) to surface Zn (which had bonds to 3 O)": {"ang": [2.23], "bond_index_ICOBI": [0.21]}}, "height_of_its_lowest_Zn_over_the_outermost_O_ang": 1.8, "its_most_changed_bonds_free_and_adsorbed_ang": {"Zn–C": [[1.914, 2.059], [1.914, 1.947]], "C–H": [[1.092, 1.108], [1.092, 1.102], [1.092, 1.102], [1.092, 1.089]]}, "angles_free_and_adsorbed_deg": {"at its bonded Zn": [[180.0], [153.9]]}, "largest_move_in_the_slab_but_for_H_ang": {"Zn": 0.38}, "shortest_distance_to_its_periodic_images_ang": 5.13}, "parts_of_the_energy_eV": {"straining_the_slab": 0.46, "straining_the_adsorbate": 0.65, "between_its_periodic_images_without_the_slab": 0.01, "joining_the_two_in_those_shapes": -2.53}, "rVV10's_term_within_the_whole_eV": -0.34, "bader_charges_e": {"net_on_the_adsorbate's_atoms": 0.11, "at_its_closest_bonds_before_and_after": {"adsorbate Zn (which had bonds to 2 C)": [0.8, 0.97], "surface O (which had bonds to 3 Zn)": [-1.24, -1.31], "adsorbate C (which had bonds to 3 H and 1 Zn)": [-0.37, -0.51], "surface Zn (which had bonds to 3 O)": [1.25, 1.25]}}, "dipole_of_the_free_adsorbate_debye": 0.0, "shift_of_the_vacuum_level_on_adsorption_eV": -0.33, "structure": {"about": "In Å, from the slab's nearest atom, with z along the outward normal.", "cell_ang": [[12.903, 0.0, 0.0], [0.0, 10.392, 0.0], [0.0, 0.0, 30.0]], "adsorbate": ["Zn 0.00 -0.03 2.00", "C 0.00 1.86 2.47", "H 0.01 2.19 3.51", "H -0.90 2.29 2.01", "H 0.91 2.29 2.00", "C 0.00 -2.04 2.44", "H -0.89 -2.08 3.08", "H 0.00 -3.04 1.97", "H 0.88 -2.07 3.08"], "nearest_atoms_of_the_slab": ["O 0.00 0.00 0.00", "Zn 0.00 -1.94 0.21", "Zn 0.00 3.40 0.06", "O 0.00 -5.15 0.25", "O 1.60 2.63 -0.72", "O -1.60 2.63 -0.72", "O 1.59 -2.58 -0.72", "O -1.59 -2.58 -0.72", "Zn 1.65 0.66 -0.71", "Zn -1.65 0.66 -0.71", "Zn 3.22 3.44 -0.12", "Zn -3.22 3.44 -0.12", "Zn 1.60 -4.55 -0.60", "Zn -1.60 -4.55 -0.60", "O 3.20 0.05 0.24", "O -3.20 0.05 0.24"]}}, "orbital_levels_from_the_vacuum_eV": {"about": "A thin slab's edges differ from a thick crystal's, and may be those of either face. An empty level within 1.2 eV of the vacuum is left out.", "r²SCAN+rVV10": {"clean_slab_over_the_whole_zone": {"highest_filled": -5.9, "lowest_empty": -4.64}, "free_adsorbate": {"highest_filled": -6.28}, "with_the_adsorbate_on_the_mesh": {"highest_filled": -5.59, "lowest_empty": -4.29, "shares_of_those_on_the_adsorbate": [0.0, 0.02]}}, "HSE06": {"clean_slab_over_the_whole_zone": {"highest_filled": -6.7, "lowest_empty": -4.16}, "free_adsorbate": {"highest_filled": -6.83}, "with_the_adsorbate_on_the_mesh": {"highest_filled": -6.43, "lowest_empty": -3.85, "shares_of_those_on_the_adsorbate": [0.0, 0.01]}}}, "runs_below": "They are those on the slab with its adsorbate, and any that ran out of memory. The references' had like inputs, and are left out with their warnings. The first steps were stopped after six on purpose, which the DFT code can call a failure.", "run_times": ["search for poses with the learned potential PET-MAD-S 1.6.0 and D3 (137 atoms): 1,322 s on 16 vCPUs (AMD EPYC).", "r²SCAN+rVV10 first steps from several poses in the DFT code, 4 runs (137 atoms): 228 to 445 s each on 8 vCPUs (AMD EPYC, Intel Xeon).", "r²SCAN+rVV10 relaxation, 5 runs (137 atoms): 85 to 590 s each on 8 vCPUs (AMD EPYC, Intel Xeon).", "relaxations with a learned potential, and not DFT (137 atoms): 43 s on one shared H100.", "r²SCAN+rVV10 single point (137 atoms): 408 s on 8 vCPUs (Intel Xeon).", "run in the DFT code that needed more memory, 3 runs: 280 to 1,813 s each on 8 vCPUs (Intel Xeon).", "r²SCAN+rVV10 single point (137 atoms): 77 s on 16 vCPUs (AMD EPYC).", "rev-vdW-DF2 and RPBE single points, 2 runs (137 atoms): 126 to 338 s each on 8 vCPUs (Intel Xeon).", "HSE06 single point, 2 runs (137 atoms): 442 to 847 s each on 8 vCPUs (AMD EPYC, Intel Xeon).", "ωB97M-V single point, 2 runs (137 atoms): 914 to 1,853 s each on 16 vCPUs (AMD EPYC, Intel Xeon)."]}